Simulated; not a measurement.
{"formula": "KSnO(PO4)", "space_group": "Pna2_1", "property": "point defect", "of": {"defect": "K vacancy", "site": ["K", "4a", 0.1271, 0.7757, 0.2575]}, "method": {"name": "r²SCAN supercell at one k-point, searched from several starting structures in PBEsol, corrected for its size, and set against HSE06's band edges", "program": "VASP 6.6.1, with our DFT code for the band edges and the permittivity, and pydefect 0.10.1 for the correction"}, "notes": ["Only the nearest neighbours are listed, so longer bonds may be left out.", "The remaining notes are on the crystal's structure and ground state.", "The gap in r²SCAN is typically 20 to 30% too narrow, by our tests."], "caution": "Some of these results are doubtful; see the notes after them.", "structure": {"cell": {"a": 13.192, "b": 6.553, "c": 10.789}, "sites": [["K", "4a", 0.1099, 0.1955, 0], ["K", "4a", 0.1271, 0.7757, 0.2575], ["Sn", "4a", 0.1271, 0.4978, 0.5536], ["Sn", "4a", 0.2482, 0.7548, 0.8029], ["P", "4a", 0.0009, 0.6575, 0.8035], ["P", "4a", 0.1762, 0.0012, 0.5508], ["O", "4a", 0.0133, 0.4884, 0.4151], ["O", "4a", 0.0135, 0.5212, 0.6868], ["O", "4a", 0.0923, 0.206, 0.2823], ["O", "4a", 0.0924, 0.7971, 0.8254], ["O", "4a", 0.1059, 0.8164, 0.529], ["O", "4a", 0.1073, 0.1859, 0.5739], ["O", "4a", 0.2282, 0.4847, 0.4168], ["O", "4a", 0.2357, 0.5352, 0.6781], ["O", "4a", 0.245, 0.0276, 0.4364], ["O", "4a", 0.2495, 0.9685, 0.6598]], "relaxed_in": "r²SCAN", "starting_structure": "a calculated one from the Materials Project"}, "values": {"stable_charges": null, "transition_levels": null, "formation_energy_with_fermi_level_at_valence_band_top_eV": null, "formation_energy_with_fermi_level_in_mid_gap_eV": null}, "ground_state": {"method": "r²SCAN", "program": "our DFT code", "energy_above_hull_meV_per_atom": 0, "magnetic_order": "none"}, "notes_on_the_results": {"notes": ["Charges from +1 to −1 were calculated, in a supercell of 128 atoms whose images lie 12.6 Å apart. There, at one mean-value k-point, away from Γ, VASP relaxed ten defect structures with PBEsol, and then, with r²SCAN, the best at each charge that the defect held. A relaxation stops, often at its first step in the second functional, once it is predicted to gain under 4 meV more in the first or 8 meV in the second, and that gain is counted. One that runs out of steps may have up to 50 meV left. The size correction (after Kumagai and Oba) uses a static permittivity of 6.8 to 8.5 by axis. Of two sites it is on the one that is lowest at a charge of −1, by 0.08 eV in PBEsol. Its other charges were started only there, and on another site its levels may differ.", "The band edges are HSE06's, by our DFT code, 5.2 eV apart. Aligned by the mean electrostatic potential, HSE06's valence-band top lies 0.84 eV below r²SCAN's, and its conduction-band bottom 0.28 eV above r²SCAN's, whose gap is 4.07 eV with the supercell's settings. These values leave out spin–orbit coupling, which hardly changes the ground state's gap. Unless it is said below, a deep level stays put while those edges move, so its depth changes by that edge's shift.", "The defect's levels aren't settled, since at a charge of +1 a run didn't finish or didn't settle.", "The study goes on without counting those runs of the defect, so none of the numbers below is settled. That leaves no calculated state at a charge of +1, though one there may be stable. It may lie far lower, so any formation energy below may be far too high, and any charge beyond those that were calculated is a guess. As the Fermi level rises through the gap, the defect's charge goes from 0 to −1. (0/−1) lies 1.73 eV above the valence-band top and 3.45 eV below the conduction-band bottom: its hole traps itself on a single O (one with 1 K and 2 Sn neighbours). That comes from the closed shell's own orbital, counted from the band edge, which avoids the self-interaction that spreads such a carrier. This level moves with that edge, so HSE06's shift is no part of its depth.", "At a charge of −1, one K atom nearby moves 1.1 Å, to lie between two empty sites, and then has 6 O at 2.74 to 3.04 Å. At a charge of 0 the defect has the trapped hole. 87% of its orbital is on one O. The O's 2 bonds to Sn, of 1.96 Å, lengthen by 0.13 Å, and its bond to K, of 2.64 Å, lengthens by 0.13 Å.", "Formation energy, not settled: 0.73 eV with the Fermi level in mid-gap (1.59 eV at the valence-band top and −1.86 eV at the conduction-band bottom), under the conditions of growth that favour the defect most, with a chemical potential, counted from the element at 0 K, of −3.32 eV for K, in equilibrium with O₂ gas at 1000 K and 1 bar, solid SnO₂ from the Materials Project and solid KSn₂(PO₄)₃ from the Materials Project. Under the conditions that favour it least, it costs 1.41 eV more. Where the energy is below zero, the defect would form until it had moved the Fermi level.", "At a charge of 0 the defect can capture an electron from the conduction-band bottom, which frees 3.45 eV. Its luminescence isn't settled, since its levels aren't, so these numbers are only for information. The atoms then move, by 3.3 amu^½ Å in mass-weighted distance, and give 1.33 eV to phonons, so the emission peaks at 2.13 eV. Of that relaxation, 0.35 eV is the correction for the cell's size, mostly for the ions' polarisation beyond it. The motion and its forces are only those within the cell. By the forces that set off that motion, the phonons' mean energy is 61 meV, and so the Huang–Rhys factor is 22. That makes the band 0.67 eV wide at half its height in the cold, and 0.74 eV at 300 K. The two states' parabolas cross 0.86 eV up, which is the classical barrier to capture without light. Any error in HSE06's gap passes into these energies."], "on_the_method": {"known_error": "This sort of defect wasn't checked systematically, but donors' levels deeper than 0.1 eV were 0.4 eV from measured ones on average, and anion vacancies' 0.6 eV; formation energies were 0.5 eV off for Schottky and Frenkel pairs, nearly all in halides, and a like calculation of neutral oxygen vacancies was 0.8 eV off."}}, "run_times": {"this_property": ["Our DFT code, r²SCAN single point (64 atoms, 12 k-points): 13 s on 16 vCPUs (Intel Xeon).", "Our DFT code, HSE06 single point (64 atoms, 8 k-points): 2.7 min on 32 vCPUs (Intel Xeon).", "Our DFT code, r²SCAN single point with band energies (64 atoms, 45 k-points, bands at 4 k-points): 51 s on 16 vCPUs (Intel Xeon).", "Our DFT code, r²SCAN DFPT Γ-point phonons, permittivity and Born charges with their ground state (64 atoms, 12 k-points, further k-points of its own for the field's response): 6.8 min on 16 vCPUs (AMD EPYC).", "pydefect, finite-size charge corrections, 17 runs: 2 to 5 s each on 4 vCPUs, summing to 49 s.", "Its runs, timed or not, include those on the perfect crystal, and any on an element, but not those behind its hull of competing phases."]}}